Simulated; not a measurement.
{"formula": "Rb2Li2ThS4", "space_group": "C2/m", "property": "spin–orbit splittings at the band edges", "method": {"name": "r²SCAN with spin–orbit coupling", "program": "dft", "known_error": "In our tests on 11 semiconductors with no atom heavier than tellurium, r²SCAN's split-off energies were typically 5% under the measured ones (in Carrier and Wei, arXiv:cond-mat/0403409), while its gaps are usually too narrow, and its spin splittings have had only one test against measurement (Sakano et al., arXiv:1205.3005)."}, "notes": ["The bands, and so the gap, were made self-consistent with spin–orbit coupling, with no atom moved.", "The crystal has an inversion, which with time reversal keeps every level twofold, so no band's spins are split.", "Coordinates of k are in the reciprocal axes of the conventional cell.", "The remaining notes are on the crystal's structure and ground state.", "The gap in r²SCAN+rVV10 is typically 20 to 30% too narrow, by our tests."], "structure": {"cell": {"a": 15.078, "b": 4.173, "c": 7.663, "beta": 109.94}, "sites": [["Rb", "4i", 0.1393, 0, 0.5639], ["Li", "4i", 0.3166, 0, 0.0122], ["Th", "2a", 0, 0, 0], ["S", "4i", 0.1953, 0, 0.1599], ["S", "4i", 0.4808, 0, 0.23]], "relaxed_in": "r²SCAN+rVV10", "starting_structure": "a calculated one from the Alexandria database"}, "values": {"r²SCAN_gap_without_the_coupling_eV": 2.98, "r²SCAN_gap_with_the_coupling_eV": 2.98, "valence_top_at": "zone-boundary point k = (1, 0, −0.5)", "conduction_bottom_at": "zone-boundary point k = (1, 0, 0)", "valence_spin_splitting_meV": 0, "valence_spin_splitting_coefficient_α_eV_Å": 0, "conduction_spin_splitting_meV": 0, "conduction_spin_splitting_coefficient_α_eV_Å": 0}, "ground_state": {"method": "r²SCAN+rVV10", "program": "dft", "energy_above_hull_meV_per_atom": 0, "magnetic_order": "none"}, "notes_on_the_results": {"notes": ["Without the coupling, neither edge is a threefold level that lies clear of the other bands, so no split-off energy is given."]}, "run_times": {"this_property": ["r²SCAN single point, 2 runs (9 atoms): 9 s (48 k-points) and 19 s (200 k-points) on 4 vCPUs (Intel Xeon).", "r²SCAN single point with band energies, 2 runs (9 atoms, 48 k-points): 10 s (bands at 10 k-points) and 20 s (bands at 89 k-points) on 4 vCPUs (Intel Xeon).", "r²SCAN+SOC single point with band energies (9 atoms, 48 k-points, with a search for the band edges over many further k-points): 27 s on 16 vCPUs (Intel Xeon).", "Together these used 11 vCPU-minutes."]}}